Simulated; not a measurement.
{"formula": "CaSc2S4", "space_group": "Pnma", "property": "refractive index and optical absorption", "method": {"name": "r²SCAN by independent particles, moved to HSE06's gap, without excitons, local fields, phonons or spin–orbit coupling", "program": "dft", "known_error": "In our tests on 54 crystals with direct gaps over 1.2 eV, it missed the refractive index measured below the gap by 3% on average, while Abbe numbers were about a quarter too high, and absorption near the edge was often only half the measured."}, "notes": ["The onsets share the error of HSE06's gap. In our tests on 150 semiconductors to which it gave 1 to 4 eV, HSE06 missed the measured gap by 0.3 eV on average, and was up to about 1 eV too narrow in ionic ones.", "The remaining notes are on the crystal's structure and ground state.", "The gap in r²SCAN is typically 20 to 30% too narrow, by our tests."], "values": {"refractive_index_at_long_wavelengths": 2.54, "electronic_permittivity": 6.45, "refractive_index_at_589_nm": 2.74, "refractive_index_at_589_nm_by_polarisation": {"along a": 2.68, "along b": 2.77, "along c": 2.76}, "birefringence_at_long_wavelengths": 0.065, "birefringence_at_589_nm": 0.092, "abbe_number": null, "onset_of_direct_absorption_at_1_per_μm_eV": 2.76, "onset_above_band_gap_eV": 0.5, "onset_of_direct_absorption_at_10_per_μm_eV": 3.37, "direct_absorption_at_589_nm_per_μm": 0, "efficiency_of_an_ideal_solar_cell_0.5_μm_thick_by_direct_absorption_percent": 6.7}, "structure": {"cell": {"a": 11.541, "b": 3.735, "c": 13.491}, "sites": [["Ca", "4c", 0.2399, 0.25, 0.1668], ["Sc", "4c", 0.0574, 0.25, 0.3879], ["Sc", "4c", 0.0857, 0.25, 0.9033], ["S", "4c", 0.0916, 0.25, 0.5748], ["S", "4c", 0.298, 0.25, 0.831], ["S", "4c", 0.3747, 0.25, 0.533], ["S", "4c", 0.4668, 0.25, 0.285]], "relaxed_in": "r²SCAN", "starting_structure": "a measured one from the Crystallography Open Database"}, "ground_state": {"method": "r²SCAN", "program": "dft", "energy_above_hull_meV_per_atom": 0, "magnetic_order": "none"}, "notes_on_the_results": {"notes": ["Every transition is moved up by 0.62 eV, which makes the least direct gap 2.26 eV, as in HSE06. That is also its band gap.", "The transition across r²SCAN's least direct gap, at Γ, is forbidden or nearly so: its Kane energy 2|p|²/m is under 0.01 eV. The first transition at that point whose mean Kane energy is 1 eV or more lies 1.07 eV higher.", "Direct absorption that is under 1 per μm, but can still matter in a thick piece, begins at the least direct gap of 2.26 eV.", "Some polarisation reaches 1 per μm at 2.69 eV, and at 2.93 eV all of them do, a spread of 0.23 eV. By axis, it is first reached at 2.70 eV along a, 2.93 eV along b and 2.70 eV along c.", "Up to 9 eV, the mean ε₂, smoothed, has peaks of 10 at 4.1 eV and 8.1 at 5.9 eV.", "The mean index rises by 0.1989 from 656 to 486 nm, for an Abbe number of 8.7, which doesn't count, since the crystal absorbs at or near those wavelengths.", "Sunlight (AM1.5G) offers 9.5 mA/cm² above the band gap of 2.26 eV, of which a film 500 nm thick on a mirror, with no reflection at its front, absorbs 3.7. With only the radiative loss of a perfect absorber with that gap, a film's efficiency would be 6.7%."]}, "run_times": {"this_property": ["HSE06 single point with band energies (28 atoms, 24 k-points, bands at 2 k-points): 28 s on 32 vCPUs (AMD EPYC).", "r²SCAN single point with independent-particle optics, 2 runs (28 atoms, 32 k-points): 37 s (1 k-point for the optics, 106 empty bands) and 17 min (171 empty bands) on 4 vCPUs (AMD EPYC).", "Together these used 85 vCPU-minutes."]}}